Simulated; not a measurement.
{"series": "the step X–Y + HF → X–F + H–Y (X and Y are the bond's own atoms), at the bonds of one interface in a stack of nitrided SiO₂ on the polar faces of 4H-SiC, at interface 1, the Si face, (0001), of 4H-SiC under nitrided SiO₂", "what_changes": "the bond", "about": "These values are gathered from the members' own records, and the series may have further members that aren't given here. A pair of members is compared in the methods that have both. The methods disagree on it if two put it in opposite orders, each by more than any stated margin, and it's otherwise too close to tell if one is within that margin. Signs are counted likewise. A percentage is null where the mean size is within the margin. Agreement between methods doesn't show that they're right.", "quantities": [{"quantity": "the barrier from the start, in eV", "methods_and_checks": ["Plane-wave PAW DFT, with waves that fade out about a cutoff of 510 eV and end at 561, the one k-point (¼, ¼, ¼) and 0.01 eV of Gaussian smearing. A learned potential proposed each route, and r²SCAN and HSE06 each relaxed its ends and its elastic band, unless a member's note says otherwise. The other hybrids are single points on HSE06's path, and the other functionals on r²SCAN's. Each member has its own lowest route, so the partner atoms can differ, as well as what the series changes. A route has a start and an end. Each is this route's own local minimum, with the reactants or the products side by side, and their lowest form can lie well under it. Against 10 measured activation energies of H₂'s reaction with dangling bonds and of the H's loss, with zero-point terms, HSE06 was 0.35 eV off on average (16% of their size). That missed our marks, but beat predicting no change between like cases. The others' mean misses were: HISS 0.36 eV (17%), r²SCAN 0.39 eV (18%). At the Si and Ge of a channel, its barriers counted from H₂ in the gas were on average 0.33 eV too low (21%), and its energies to free an H atom 0.48 eV too high (18%). Some of the measured barriers count from H₂ dissolved in the oxide, which could move that first error by 0.1 eV (6%) either way. Those are all in Si, SiGe, SiC or SiO₂, and no other material's, passivant's or step's energy was checked."], "members": [{"member": "one of the stack's own Si–N bonds, at Si171–N189, 0.3 Å into the amorphous SiO₂ from interface 1, the Si face, (0001), of 4H-SiC under nitrided SiO₂", "note": "In HSE06 and r²SCAN the program warned that an end may lie above its minimum, which would make the barrier from it too low. In HSE06 the path passes a well of at least 0.81 eV, so it is more than one step, and only one of its tops was climbed. In HSE06 the path dips at least 0.81 eV under its start on that side of the top, so the barrier from that dip is higher. In r²SCAN the path passes a well of at least 0.93 eV, so it is more than one step, and only one of its tops was climbed. In r²SCAN the path dips at least 0.93 eV under its start on that side of the top, so the barrier from that dip is higher.", "HSE06": 1.3, "HISS": 1.4, "r²SCAN": 1.22, "r²SCAN+rVV10": 1.21, "RPBE": 1.07}, {"member": "one of the stack's own Si–N bonds, at Si204–N187, 1.6 Å into the amorphous SiO₂ from interface 1, the Si face, (0001), of 4H-SiC under nitrided SiO₂", "note": "In HSE06 and r²SCAN an atom over 5 Å away moves by over 0.4 Å between the ends, so the energies may include a change in the stack itself.", "HSE06": 1.27, "HISS": 1.32, "r²SCAN": 1.21, "r²SCAN+rVV10": 1.2, "RPBE": 1.35}], "agreement": {"margin": 0.05, "all methods": {"on_each_member's_sign": {"agree": 2, "disagree": 0}, "on_each_pair's_order": {"agree": 0, "disagree": 1}}, "HISS against HSE06": {"on_each_member's_sign": {"agree": 2, "disagree": 0}, "on_each_pair's_order": {"agree": 0, "disagree": 0, "too_close_to_tell": 1}, "mean_difference": 0.075, "mean_absolute_difference_as_percent_of_the_mean_size": 5.8, "mean_absolute_difference_in_changes_between_members_as_percent_of_their_mean_size": null}, "r²SCAN against HSE06": {"on_each_member's_sign": {"agree": 2, "disagree": 0}, "on_each_pair's_order": {"agree": 0, "disagree": 0, "too_close_to_tell": 1}, "mean_difference": -0.07, "mean_absolute_difference_as_percent_of_the_mean_size": 5.4, "mean_absolute_difference_in_changes_between_members_as_percent_of_their_mean_size": null}, "r²SCAN+rVV10 against HSE06": {"on_each_member's_sign": {"agree": 2, "disagree": 0}, "on_each_pair's_order": {"agree": 0, "disagree": 0, "too_close_to_tell": 1}, "mean_difference": -0.08, "mean_absolute_difference_as_percent_of_the_mean_size": 6.2, "mean_absolute_difference_in_changes_between_members_as_percent_of_their_mean_size": null}, "RPBE against HSE06": {"on_each_member's_sign": {"agree": 2, "disagree": 0}, "on_each_pair's_order": {"agree": 0, "disagree": 0, "too_close_to_tell": 1}, "mean_difference": -0.075, "mean_absolute_difference_as_percent_of_the_mean_size": 12.1, "mean_absolute_difference_in_changes_between_members_as_percent_of_their_mean_size": null}}}, {"quantity": "the reverse barrier, in eV", "methods_and_checks": ["Plane-wave PAW DFT, with waves that fade out about a cutoff of 510 eV and end at 561, the one k-point (¼, ¼, ¼) and 0.01 eV of Gaussian smearing. A learned potential proposed each route, and r²SCAN and HSE06 each relaxed its ends and its elastic band, unless a member's note says otherwise. The other hybrids are single points on HSE06's path, and the other functionals on r²SCAN's. Each member has its own lowest route, so the partner atoms can differ, as well as what the series changes. A route has a start and an end. Each is this route's own local minimum, with the reactants or the products side by side, and their lowest form can lie well under it. Against 10 measured activation energies of H₂'s reaction with dangling bonds and of the H's loss, with zero-point terms, HSE06 was 0.35 eV off on average (16% of their size). That missed our marks, but beat predicting no change between like cases. The others' mean misses were: HISS 0.36 eV (17%), r²SCAN 0.39 eV (18%). At the Si and Ge of a channel, its barriers counted from H₂ in the gas were on average 0.33 eV too low (21%), and its energies to free an H atom 0.48 eV too high (18%). Some of the measured barriers count from H₂ dissolved in the oxide, which could move that first error by 0.1 eV (6%) either way. Those are all in Si, SiGe, SiC or SiO₂, and no other material's, passivant's or step's energy was checked."], "members": [{"member": "one of the stack's own Si–N bonds, at Si171–N189, 0.3 Å into the amorphous SiO₂ from interface 1, the Si face, (0001), of 4H-SiC under nitrided SiO₂", "note": "In HSE06 and r²SCAN the program warned that an end may lie above its minimum, which would make the barrier from it too low. In HSE06 the path passes a well of at least 0.81 eV, so it is more than one step, and only one of its tops was climbed. In HSE06 the path dips at least 0.81 eV under its start on that side of the top, so the barrier from that dip is higher. In r²SCAN the path passes a well of at least 0.93 eV, so it is more than one step, and only one of its tops was climbed. In r²SCAN the path dips at least 0.93 eV under its start on that side of the top, so the barrier from that dip is higher.", "HSE06": 0.84, "HISS": 0.97, "r²SCAN": 0.82, "r²SCAN+rVV10": 0.8, "RPBE": 0.63}, {"member": "one of the stack's own Si–N bonds, at Si204–N187, 1.6 Å into the amorphous SiO₂ from interface 1, the Si face, (0001), of 4H-SiC under nitrided SiO₂", "note": "In HSE06 and r²SCAN an atom over 5 Å away moves by over 0.4 Å between the ends, so the energies may include a change in the stack itself.", "HSE06": 1.32, "HISS": 1.48, "r²SCAN": 1.32, "r²SCAN+rVV10": 1.3, "RPBE": 1.17}], "agreement": {"margin": 0.05, "all methods": {"on_each_member's_sign": {"agree": 2, "disagree": 0}, "on_each_pair's_order": {"agree": 1, "disagree": 0}}, "HISS against HSE06": {"on_each_member's_sign": {"agree": 2, "disagree": 0}, "on_each_pair's_order": {"agree": 1, "disagree": 0}, "mean_difference": 0.145, "mean_absolute_difference_as_percent_of_the_mean_size": 13.4, "mean_absolute_difference_in_changes_between_members_as_percent_of_their_mean_size": 6.2}, "r²SCAN against HSE06": {"on_each_member's_sign": {"agree": 2, "disagree": 0}, "on_each_pair's_order": {"agree": 1, "disagree": 0}, "mean_difference": -0.01, "mean_absolute_difference_as_percent_of_the_mean_size": 0.9, "mean_absolute_difference_in_changes_between_members_as_percent_of_their_mean_size": 4.2}, "r²SCAN+rVV10 against HSE06": {"on_each_member's_sign": {"agree": 2, "disagree": 0}, "on_each_pair's_order": {"agree": 1, "disagree": 0}, "mean_difference": -0.03, "mean_absolute_difference_as_percent_of_the_mean_size": 2.8, "mean_absolute_difference_in_changes_between_members_as_percent_of_their_mean_size": 4.2}, "RPBE against HSE06": {"on_each_member's_sign": {"agree": 2, "disagree": 0}, "on_each_pair's_order": {"agree": 1, "disagree": 0}, "mean_difference": -0.18, "mean_absolute_difference_as_percent_of_the_mean_size": 16.7, "mean_absolute_difference_in_changes_between_members_as_percent_of_their_mean_size": 12.5}}}, {"quantity": "the reaction energy, in eV", "methods_and_checks": ["Plane-wave PAW DFT, with waves that fade out about a cutoff of 510 eV and end at 561, the one k-point (¼, ¼, ¼) and 0.01 eV of Gaussian smearing. A learned potential proposed each route, and r²SCAN and HSE06 each relaxed its ends and its elastic band, unless a member's note says otherwise. The other hybrids are single points on HSE06's path, and the other functionals on r²SCAN's. Each member has its own lowest route, so the partner atoms can differ, as well as what the series changes. A route has a start and an end. Each is this route's own local minimum, with the reactants or the products side by side, and their lowest form can lie well under it. Against 10 measured activation energies of H₂'s reaction with dangling bonds and of the H's loss, with zero-point terms, HSE06 was 0.35 eV off on average (16% of their size). That missed our marks, but beat predicting no change between like cases. The others' mean misses were: HISS 0.36 eV (17%), r²SCAN 0.39 eV (18%). At the Si and Ge of a channel, its barriers counted from H₂ in the gas were on average 0.33 eV too low (21%), and its energies to free an H atom 0.48 eV too high (18%). Some of the measured barriers count from H₂ dissolved in the oxide, which could move that first error by 0.1 eV (6%) either way. Those are all in Si, SiGe, SiC or SiO₂, and no other material's, passivant's or step's energy was checked."], "members": [{"member": "one of the stack's own Si–N bonds, at Si171–N189, 0.3 Å into the amorphous SiO₂ from interface 1, the Si face, (0001), of 4H-SiC under nitrided SiO₂", "note": "In HSE06 and r²SCAN the program warned that an end may lie above its minimum, which would make the barrier from it too low. In HSE06 the path passes a well of at least 0.81 eV, so it is more than one step, and only one of its tops was climbed. In HSE06 the path dips at least 0.81 eV under its start on that side of the top, so the barrier from that dip is higher. In r²SCAN the path passes a well of at least 0.93 eV, so it is more than one step, and only one of its tops was climbed. In r²SCAN the path dips at least 0.93 eV under its start on that side of the top, so the barrier from that dip is higher.", "HSE06": 0.47, "HISS": 0.42, "r²SCAN": 0.4, "r²SCAN+rVV10": 0.41, "RPBE": 0.44}, {"member": "one of the stack's own Si–N bonds, at Si204–N187, 1.6 Å into the amorphous SiO₂ from interface 1, the Si face, (0001), of 4H-SiC under nitrided SiO₂", "note": "In HSE06 and r²SCAN an atom over 5 Å away moves by over 0.4 Å between the ends, so the energies may include a change in the stack itself.", "HSE06": -0.05, "HISS": -0.16, "r²SCAN": -0.1, "r²SCAN+rVV10": -0.09, "RPBE": 0.19}], "agreement": {"margin": 0.05, "all methods": {"on_each_member's_sign": {"agree": 1, "disagree": 1}, "on_each_pair's_order": {"agree": 1, "disagree": 0}}, "HISS against HSE06": {"on_each_member's_sign": {"agree": 1, "disagree": 0, "too_close_to_tell": 1}, "on_each_pair's_order": {"agree": 1, "disagree": 0}, "mean_difference": -0.08, "mean_absolute_difference_as_percent_of_the_mean_size": 30.8, "mean_absolute_difference_in_changes_between_members_as_percent_of_their_mean_size": 11.5}, "r²SCAN against HSE06": {"on_each_member's_sign": {"agree": 1, "disagree": 0, "too_close_to_tell": 1}, "on_each_pair's_order": {"agree": 1, "disagree": 0}, "mean_difference": -0.06, "mean_absolute_difference_as_percent_of_the_mean_size": 23.1, "mean_absolute_difference_in_changes_between_members_as_percent_of_their_mean_size": 3.8}, "r²SCAN+rVV10 against HSE06": {"on_each_member's_sign": {"agree": 1, "disagree": 0, "too_close_to_tell": 1}, "on_each_pair's_order": {"agree": 1, "disagree": 0}, "mean_difference": -0.05, "mean_absolute_difference_as_percent_of_the_mean_size": 19.2, "mean_absolute_difference_in_changes_between_members_as_percent_of_their_mean_size": 3.8}, "RPBE against HSE06": {"on_each_member's_sign": {"agree": 1, "disagree": 0, "too_close_to_tell": 1}, "on_each_pair's_order": {"agree": 1, "disagree": 0}, "mean_difference": 0.105, "mean_absolute_difference_as_percent_of_the_mean_size": 51.9, "mean_absolute_difference_in_changes_between_members_as_percent_of_their_mean_size": 51.9}}}, {"quantity": "the top's height over the separated reactants, with the site neutral, any molecule in the gas and any carrier at the band edge of 4H-SiC, in eV", "methods_and_checks": ["Plane-wave PAW DFT, with waves that fade out about a cutoff of 510 eV and end at 561, the one k-point (¼, ¼, ¼) and 0.01 eV of Gaussian smearing. A learned potential proposed each route, and r²SCAN and HSE06 each relaxed its ends and its elastic band, unless a member's note says otherwise. The other hybrids are single points on HSE06's path, and the other functionals on r²SCAN's. Each member has its own lowest route, so the partner atoms can differ, as well as what the series changes. A route has a start and an end. Each is this route's own local minimum, with the reactants or the products side by side, and their lowest form can lie well under it. Against 10 measured activation energies of H₂'s reaction with dangling bonds and of the H's loss, with zero-point terms, HSE06 was 0.35 eV off on average (16% of their size). That missed our marks, but beat predicting no change between like cases. The others' mean misses were: HISS 0.36 eV (17%), r²SCAN 0.39 eV (18%). At the Si and Ge of a channel, its barriers counted from H₂ in the gas were on average 0.33 eV too low (21%), and its energies to free an H atom 0.48 eV too high (18%). Some of the measured barriers count from H₂ dissolved in the oxide, which could move that first error by 0.1 eV (6%) either way. Those are all in Si, SiGe, SiC or SiO₂, and no other material's, passivant's or step's energy was checked."], "members": [{"member": "one of the stack's own Si–N bonds, at Si171–N189, 0.3 Å into the amorphous SiO₂ from interface 1, the Si face, (0001), of 4H-SiC under nitrided SiO₂", "note": "In HSE06 and r²SCAN the program warned that an end may lie above its minimum, which would make the barrier from it too low. In HSE06 the path passes a well of at least 0.81 eV, so it is more than one step, and only one of its tops was climbed. In HSE06 the path dips at least 0.81 eV under its start on that side of the top, so the barrier from that dip is higher. In r²SCAN the path passes a well of at least 0.93 eV, so it is more than one step, and only one of its tops was climbed. In r²SCAN the path dips at least 0.93 eV under its start on that side of the top, so the barrier from that dip is higher.", "HSE06": 1.94, "HISS": 1.93, "r²SCAN": 1.68, "r²SCAN+rVV10": 1.5, "RPBE": 2.31}, {"member": "one of the stack's own Si–N bonds, at Si204–N187, 1.6 Å into the amorphous SiO₂ from interface 1, the Si face, (0001), of 4H-SiC under nitrided SiO₂", "note": "In HSE06 and r²SCAN an atom over 5 Å away moves by over 0.4 Å between the ends, so the energies may include a change in the stack itself.", "HSE06": 1.07, "HISS": 1.09, "r²SCAN": 0.83, "r²SCAN+rVV10": 0.66, "RPBE": 1.43}], "agreement": {"margin": 0.05, "all methods": {"on_each_member's_sign": {"agree": 2, "disagree": 0}, "on_each_pair's_order": {"agree": 1, "disagree": 0}}, "HISS against HSE06": {"on_each_member's_sign": {"agree": 2, "disagree": 0}, "on_each_pair's_order": {"agree": 1, "disagree": 0}, "mean_difference": 0.005, "mean_absolute_difference_as_percent_of_the_mean_size": 1.0, "mean_absolute_difference_in_changes_between_members_as_percent_of_their_mean_size": 3.4}, "r²SCAN against HSE06": {"on_each_member's_sign": {"agree": 2, "disagree": 0}, "on_each_pair's_order": {"agree": 1, "disagree": 0}, "mean_difference": -0.25, "mean_absolute_difference_as_percent_of_the_mean_size": 16.6, "mean_absolute_difference_in_changes_between_members_as_percent_of_their_mean_size": 2.3}, "r²SCAN+rVV10 against HSE06": {"on_each_member's_sign": {"agree": 2, "disagree": 0}, "on_each_pair's_order": {"agree": 1, "disagree": 0}, "mean_difference": -0.425, "mean_absolute_difference_as_percent_of_the_mean_size": 28.2, "mean_absolute_difference_in_changes_between_members_as_percent_of_their_mean_size": 3.4}, "RPBE against HSE06": {"on_each_member's_sign": {"agree": 2, "disagree": 0}, "on_each_pair's_order": {"agree": 1, "disagree": 0}, "mean_difference": 0.365, "mean_absolute_difference_as_percent_of_the_mean_size": 24.3, "mean_absolute_difference_in_changes_between_members_as_percent_of_their_mean_size": 1.1}}}]}